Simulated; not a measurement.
{"formula": "Rb2Ca2AsP", "space_group": "P4mm", "property": "orbital make-up of the electronic states", "method": {"name": "r²SCAN+rVV10, with Löwdin's projections of the states", "program": "our DFT code", "known_error": "In our tests on 61 crystals, our DFT code and VASP agreed within 0.05 eV on a centre and 1 point on a share nine times in ten, but another choice of orbitals often changes a share by 10 to 60% of itself, and typically moves a centre by 0.1 eV, or by 0.3 for an early metal's d and 0.7 for a metal's p."}, "notes": ["Our DFT code projects the states on free atoms' orbitals, made orthogonal by Löwdin's method, and our own script averages over energy, so counts and shares are approximate.", "A shell's centre is the mean energy of the middle 80% of its filled states, over all its element's atoms, and its marks are the means around their 10% and 90% points. Its count includes its share of the bonds, so a formally empty shell has one too.", "Energies are from the valence-band top, and states are counted down to −17 eV. A shell may have gaps between its marks, so its centre is a mean and needn't be a level. Weight in a distant band can pull a mark far out, and the centre too.", "The shares of the highest filled and the lowest empty state are means over any states that are degenerate with them. Those within 0.3 eV can differ, since a flatter band nearby can outweigh that state.", "The empty d shell of Ca is projected on for the shares, and not for the counts.", "The d shell of Ca is wide enough to take in part of the neighbours' states, so its weight in the filled states can be too high.", "These states are calculated without spin–orbit coupling, which would split Rb 4p.", "The remaining notes are on the crystal's structure and ground state.", "The gap in r²SCAN+rVV10 is typically 20 to 30% too narrow, by our tests."], "caution": "Some of these results are doubtful; see the notes after them.", "values": {"filled_shells": {"Rb 4p": {"electrons_per_atom": 6.0, "centre_eV": -11.6, "lower_mark_eV": -11.8, "upper_mark_eV": -11.5}, "As 4s": {"electrons_per_atom": 1.8, "centre_eV": -8.62, "lower_mark_eV": -8.7, "upper_mark_eV": -8.4}, "As 4p": {"electrons_per_atom": 4.9, "centre_eV": -0.48, "lower_mark_eV": -1.3, "upper_mark_eV": -0.1}, "P 3p": {"electrons_per_atom": 4.9, "centre_eV": -0.55, "lower_mark_eV": -1.3, "upper_mark_eV": -0.2}}, "shares_within_0.3_eV_of_the_valence_band_top_percent": {"As 4p": 49, "P 3p": 32, "Ca 3d": 15, "the rest": 5}, "shares_within_0.3_eV_of_the_conduction_band_bottom_percent": {"As 4s": 13, "Ca 3d": 3, "P 3p": 3, "As 4p": 2, "the rest": 79}, "shares_of_the_highest_filled_state_percent": {"As 4p": 94, "the rest": 6}, "shares_of_the_lowest_empty_state_percent": {"As 4s": 14, "P 3p": 1, "the rest": 83}}, "structure": {"cell": {"a": 5.067, "c": 7.796}, "sites": [["Rb", "1a", 0, 0, 0], ["Rb", "1b", 0.5, 0.5, 0.2514], ["Ca", "2c", 0.5, 0, 0.6313], ["As", "1a", 0, 0, 0.4397], ["P", "1b", 0.5, 0.5, 0.8087]], "relaxed_in": "r²SCAN+rVV10", "starting_structure": "a calculated one from the Open Quantum Materials Database"}, "ground_state": {"method": "r²SCAN+rVV10", "program": "our DFT code", "energy_above_hull_meV_per_atom": 1, "magnetic_order": "none"}, "notes_on_the_results": {"notes": ["The highest energy at which Rb 4p holds most of the states is −11.44 eV, and the next band begins 2.60 eV above that.", "The rest of the states lies in shells that aren't named, such as most elements' outer s, or in no orbital, as between the atoms. At the conduction-band bottom it is so large that the named shells are a poor description. Most metals' empty p shells aren't projected on, so their neighbours' counts and shares take in part of that weight."]}, "run_times": {"this_property": ["Our DFT code, r²SCAN+rVV10 single point with density of states, 2 runs (6 atoms, 100 k-points, 847-point k-mesh for the density of states): 9 to 13 s each on 16 vCPUs (AMD EPYC).", "Of these, the runs added for the analysis of the shells (methods run: r²SCAN+rVV10) used 2.4 vCPU-minutes.", "Of these, the runs added for the analysis of the band edges (methods run: r²SCAN+rVV10) used 3.5 vCPU-minutes.", "A calculation may also rest on runs that weren't added for it."]}}